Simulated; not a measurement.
{"formula": "BaCo4Sn12", "space_group": "Im-3", "property": "orbital make-up of the electronic states", "method": {"name": "r²SCAN, with Löwdin's projections of the states", "program": "our DFT code", "known_error": "In our tests on 61 crystals, our DFT code and VASP agreed within 0.05 eV on a centre and 1 point on a share nine times in ten, but another choice of orbitals often changes a share by 10 to 60% of itself, and typically moves a centre by 0.1 eV, or by 0.3 for an early metal's d and 0.7 for a metal's p."}, "notes": ["Our DFT code projects the states on free atoms' orbitals, made orthogonal by Löwdin's method, and our own script averages over energy, so counts and shares are approximate.", "A shell's centre is the mean energy of the middle 80% of its filled states, over all its element's atoms, and its marks are the means around their 10% and 90% points. Its count includes its share of the bonds, so a formally empty shell has one too.", "Energies are from the Fermi level, and states are counted down to −12 eV, or −17 for Ba 5p, Sn 5s and Sn 5p. A shell may have gaps between its marks, so its centre is a mean and needn't be a level. Weight in a distant band can pull a mark far out, and the centre too.", "Densities of states are of both spins, and are converged to about 5%, except beside narrow peaks and in dips. Those at the Fermi level are averaged over about 0.1 eV, so beside a steep edge they take in its tail.", "The rest of the states lies in shells that aren't named, such as most elements' outer s, or in no orbital, as between the atoms. Most metals' empty p shells aren't projected on, so their neighbours' counts and shares take in part of that weight.", "The empty d shell of Ba is projected on for the shares, and not for the counts.", "The d shell of Ba is wide enough to take in part of the neighbours' states, so its weight at the Fermi level can be too high.", "These states are calculated without spin–orbit coupling, which would split Ba 5p and Sn 5p.", "The remaining notes are on the crystal's structure and ground state.", "r²SCAN puts the magnetic metals Cr, Fe and Co too low in energy beside many of their compounds, so one that has been made can seem unstable, most of all where that element is among its competing phases. r²SCAN puts grey tin, the reference for Sn, about 0.1 eV per atom too far below white tin, the metal (against the real difference in Mehl et al., arXiv:2010.07168). So a metal's formation energy can be about 0.1 eV too high for each Sn atom, as our fit to measured intermetallics also finds, with a wide scatter. That changes its energy above the hull only where elemental Sn is a competing phase.", "r²SCAN can give a metal moments that are too large, or that the real one lacks, and can choose the wrong order."], "values": {"filled_shells": {"Ba 5p": {"electrons_per_atom": 5.9, "centre_eV": -13.43, "lower_mark_eV": -13.5, "upper_mark_eV": -12.3}, "Co 3d": {"electrons_per_atom": 8.0, "centre_eV": -1.6, "lower_mark_eV": -2.9, "upper_mark_eV": -0.5}, "Sn 5s": {"electrons_per_atom": 1.6, "centre_eV": -6.88, "lower_mark_eV": -9.5, "upper_mark_eV": -2.9}, "Sn 5p": {"electrons_per_atom": 2.6, "centre_eV": -2.7, "lower_mark_eV": -7.5, "upper_mark_eV": -0.5}}, "states_at_the_fermi_level_per_eV_per_atom": 0.46, "mean_states_per_eV_per_atom_in_ranges_from_the_fermi_level": {"−1.5 to 0 eV": 1.02, "−0.3 to 0 eV": 0.76, "0 to 0.3 eV": 0.47, "0 to 1.5 eV": 0.42}, "shares_at_the_fermi_level_percent": {"Sn 5p": 44, "Co 3d": 43, "Sn 5s": 6, "Ba 5d": 4, "the rest": 4}, "states_at_the_fermi_level_per_eV_per_atom_of_its_element": {"Ba 5d": 0.28, "Co 3d": 0.85, "Sn 5s": 0.036, "Sn 5p": 0.29}}, "structure": {"cell": {"a": 9.28}, "sites": [["Ba", "2a", 0, 0, 0], ["Co", "8c", 0.25, 0.25, 0.25], ["Sn", "24g", 0, 0.1747, 0.3381]], "relaxed_in": "r²SCAN", "starting_structure": "a calculated one from the Alexandria database"}, "ground_state": {"method": "r²SCAN", "program": "our DFT code", "energy_above_hull_meV_per_atom": 140, "magnetic_order": "antiferromagnetic"}, "notes_on_the_results": {"notes": ["Within 1.5 eV of the Fermi level the density of states, per eV and atom and averaged over about 0.1 eV, is highest (1.26) at the lower end of that range. Within 1.5 eV of the Fermi level it is lowest (0.13) at +1.25 eV."]}, "run_times": {"this_property": ["Our DFT code, r²SCAN single point with density of states, 2 runs (34 atoms, 4×4×4 k-mesh, 7×7×7 k-mesh for the density of states, spin-polarised): 3.0 to 11 min each on 16 vCPUs.", "Of these, the runs added for the analysis of the shells (methods run: r²SCAN) used 47 vCPU-minutes.", "Of these, the runs added for the analysis of the Fermi level (methods run: r²SCAN) used 2.9 vCPU-hours.", "A calculation may also rest on runs that weren't added for it."]}}